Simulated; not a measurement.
{"what": "The least recoil energy that knocks Zn off a surface, as in sputtering and in the ion step of plasma atomic layer etching", "surface": "bare wurtzite ZnO(10-10)", "kick": "It's given to the Zn atom, 25° from the outward normal, towards one azimuth that was drawn at random from those with no atom straight ahead.", "series": "Other records change the material, its ending, the modifier, its coverage, the kicked atoms or the angle.", "method": "Born–Oppenheimer molecular dynamics in plane-wave PAW DFT, with r²SCAN in VASP, a cutoff of 400 eV and no dipole correction. It has Γ alone, Gaussian smearing of 0.08 eV, whose free energy it follows, and the PAW files O and Zn.", "search": "The kicked atoms are given one common velocity, and the rest start still, at 0 K. Velocity Verlet moves them on VASP's forces, with no thermostat and a time step that keeps each move under about 0.1 Å. As bonds stretch, the electrons are solved again from spin-polarised starts, and a lower state is taken. A trial near the threshold then goes back to about where that state became the lower. The energy that it still gains is added to the outward motion of the kicked atoms and their ligands. A trial ends once the leading atom has turned back, or has come clear, with whatever it carries, by 2.5 Å more than the covalent radii's sum and at least 4 Å, or by 0.8 Å less once it's over the whole slab and pulled by under 0.2 eV/Å. One that does neither in 1.6 ps or 700 steps, or that nears the slab's next image, counts as not leaving. One that is clear counts as leaving if it has energy to spare. That is its kinetic energy along the normal, less the binding that remains and the numerical drift of the total energy, of which a hot molecule, or one with atoms that weren't kicked, is charged only its rise's share. The binding comes from the slab and the fragment calculated apart, each neutral and as it stands. Kicks are tried until one that takes it off and one that doesn't lie within 6%. That assumes that a stronger kick never does less, which can fail where the atom runs into others or can take them with it. Where that seemed likely, a weaker kick was tried too.", "limits": "This is one site and one direction, and counts only the first flight. What leaves is taken to be neutral, and the electrons stay in their lowest state that was found. Their total spin is free to change, which a real flight may be too quick for, and would then cost more. There are no vibrations, which would spread the threshold, and no spin–orbit coupling, which would lower it for a heavy open-shell atom. It isn't the ion energy at which sputtering begins, since an ion passes on only part of its energy, and that has to be turned outwards.", "check_against_measurements": "Three thresholds in r²SCAN were checked against electron-beam damage. A threshold's largest part is the energy to free an atom, which was checked by 24 elements' cohesive energies, without zero-point or spin–orbit terms. In r²SCAN those are a mean of 0.36 eV (6%) off, and the differences between elements 0.51 eV (25%), of which 94% have the right sign. The three thresholds meet the marks that were set beforehand, and those differences miss theirs, of 20%. Neither check has a surface of this sort, so it's unchecked.", "slab": "Zn₆₄O₆₄, over 134 Å². The slab was cut from the bulk crystal, with 4 bilayers, of which the lowest 2 are held. Its back is bare and relaxed. Its lattice is r²SCAN+rVV10's, from our DFT code. Its free atoms were relaxed in r²SCAN in VASP, to a largest force of 0.03 eV/Å.", "threshold_in_r²SCAN": {"eV": 9.42, "between_eV": [9.167, 9.671], "found": "as the middle of those two kicks, to within 2.7%", "the_Zn_leaves_just_above_it_as": "Zn", "ratio_to_the_frozen_removal_energy": 1.46}, "the_kicked_atoms": {"about": "In r²SCAN, before the kick. Bonds are judged by distance, up to 1.25 times the covalent radii's sum, but none is counted between a compound's cations, and only one for an H on a non-metal. Bader's charges scatter by about 0.1 e between like atoms.", "kicked_mass_Da": 65.4, "depth_of_the_Zn_under_the_highest_atom_Å": 0.34, "bonds_to_the_rest_Å": {"Zn–O": [1.85, 1.92, 1.92]}, "Bader_charges_e": {"the_kicked_Zn": 1.22, "mean_of_the_atoms_that_hold_it": {"O": -1.24}}, "the_slab's_gap_on_these_k_points_eV": 1.25}, "frozen_removal_energy": {"about": "The energy to take the kicked atoms far away with every atom frozen, theirs and the slab's, as single points on the r²SCAN structure. The slab and the free atoms are each neutral, and each the lowest that a few starting spins led to. The other methods start from r²SCAN's electronic states, and only rVV10 has long-range dispersion. Nothing relaxes, so it's more than a desorption energy.", "eV": {"r²SCAN": 6.45, "r²SCAN+rVV10": 6.67, "PBEsol": 6.28, "RPBE": 4.79, "HSE06": 6.75}, "the_methods": "agree that it costs energy", "spread_eV": 1.96, "spread_%_of_r²SCAN's": 30.3, "moments_in_r²SCAN_μB": {"free Zn": 0, "the slab that is left": 1.94}}, "trials_in_r²SCAN": [{"kick_eV": 9.167, "outcome": "the Zn turned back", "after_fs": 233, "steps_calculated": 87, "highest_rise_Å": 3.07, "gained_by_changes_of_spin_state_eV": 0.05, "drift_of_the_total_energy_%_of_the_kick": 1.8}, {"kick_eV": 9.671, "outcome": "Zn leaves", "after_fs": 198, "steps_calculated": 76, "highest_rise_Å": 4.22, "kinetic_energy_along_the_normal_eV": 0.46, "binding_that_remains_eV": 0.06, "spare_eV": 0.27, "gained_by_changes_of_spin_state_eV": 0.06, "drift_of_the_total_energy_%_of_the_kick": 1.3}, {"kick_eV": 10.3, "outcome": "Zn leaves", "after_fs": 141, "steps_calculated": 58, "highest_rise_Å": 3.95, "kinetic_energy_along_the_normal_eV": 1.13, "binding_that_remains_eV": 0.07, "spare_eV": 1.03, "gained_by_changes_of_spin_state_eV": 0.03, "drift_of_the_total_energy_%_of_the_kick": 0.3}], "the_slowest_flight_that_left": {"about": "In r²SCAN, after the kick of 9.671 eV. The rise, the kinetic energy and the pull are along the normal, for the centre of mass of the kicked atoms with any ligands that hung on them, less any that have broken away. Their moment is that within the PAW spheres, which hold only part of it.", "columns": ["fs", "rise_Å", "kinetic_energy_eV", "the_cell's_potential_energy_eV", "pull_back_eV_per_Å", "moment_μB"], "rows": [[11.55, 0.55, 7.31, 0.86, 2.3, 0.0], [22.68, 1.04, 5.74, 2.55, 3.82, 0.0], [35.76, 1.53, 3.81, 4.5, 3.32, 0.21], [51.78, 2.01, 2.49, 5.83, 2.51, 0.36], [72.76, 2.51, 1.36, 7.16, 2.07, 0.32], [102.76, 3.01, 0.71, 7.52, 0.57, 0.11], [141.49, 3.53, 0.56, 7.8, 0.22, 0.0], [180.09, 4.01, 0.49, 7.19, 0.19, 0.0]], "hardest_pull_eV_per_Å": 4.26, "at_a_rise_of_Å": 1.37, "as_Zn_comes_clear": {"angle_from_the_normal_deg": 47, "kinetic_energy_of_its_sideways_motion_eV": 0.53, "kinetic_energy_of_the_slab_eV": 1.34, "largest_move_of_an_atom_of_the_slab_Å": 0.62}}, "least_energy_of_a_particle_that_could_give_the_kick": {"about": "By the kinematics of one elastic head-on collision, from the r²SCAN threshold. They hold only for one direct hit from behind the atom, as by an electron that has crossed a thin foil, and aren't thresholds for a plasma's ions.", "an_ion_eV": {"He": 43.3, "Ne": 13.1, "Ar": 10.0, "Kr": 9.56, "Xe": 10.6}, "an_electron_keV": 229.0}, "tests_of_the_method": {"The frozen removal energy in r²SCAN on a shifted 2×2 mesh": {"eV": 6.58, "difference_eV": 0.13, "difference_%": 2.0}}, "structure": {"about": "In Å, with atoms counted from 0.", "cell": [[12.903, 0.0, 0.0], [0.0, 10.392, 0.0], [0.0, 0.0, 23.3]], "symbols": ["Zn", "Zn", "Zn", "Zn", "Zn", "Zn", "Zn", "Zn", "O", "O", "O", "O", "O", "O", "O", "O", "Zn", "Zn", "Zn", "Zn", "Zn", "Zn", "Zn", "Zn", "O", "O", "O", "O", "O", "O", "O", "O", "Zn", "Zn", "Zn", "Zn", "Zn", "Zn", "Zn", "Zn", "O", "O", "O", "O", "O", "O", "O", "O", "Zn", "Zn", "Zn", "Zn", "Zn", "Zn", "Zn", "Zn", "O", "O", "O", "O", "O", "O", "O", "O", "Zn", "Zn", "Zn", "Zn", "Zn", "Zn", "Zn", "Zn", "O", "O", "O", "O", "O", "O", "O", "O", "Zn", "Zn", "Zn", "Zn", "Zn", "Zn", "Zn", "Zn", "O", "O", "O", "O", "O", "O", "O", "O", "Zn", "Zn", "Zn", "Zn", "Zn", "Zn", "Zn", "Zn", "O", "O", "O", "O", "O", "O", "O", "O", "Zn", "Zn", "Zn", "Zn", "Zn", "Zn", "Zn", "Zn", "O", "O", "O", "O", "O", "O", "O", "O"], "positions": [[1.607, 5.359, 2.344], [1.607, 0.163, 2.344], [4.833, 5.359, 2.344], [4.833, 0.163, 2.344], [8.059, 5.359, 2.344], [8.059, 0.163, 2.344], [11.284, 5.359, 2.344], [11.284, 0.163, 2.344], [1.611, 1.972, 2.0], [1.611, 7.168, 2.0], [4.837, 1.972, 2.0], [4.837, 7.168, 2.0], [8.062, 1.972, 2.0], [8.062, 7.168, 2.0], [11.288, 1.972, 2.0], [11.288, 7.168, 2.0], [12.901, 2.578, 2.815], [12.901, 7.774, 2.815], [3.224, 2.578, 2.815], [3.224, 7.774, 2.815], [6.45, 2.578, 2.815], [6.45, 7.774, 2.815], [9.676, 2.578, 2.815], [9.676, 7.774, 2.815], [12.897, 4.541, 2.964], [12.897, 9.737, 2.964], [3.22, 4.541, 2.964], [3.22, 9.737, 2.964], [6.446, 4.541, 2.964], [6.446, 9.737, 2.964], [9.672, 4.541, 2.964], [9.672, 9.737, 2.964], [-0.001, 5.179, 4.878], [-0.001, 10.376, 4.878], [3.225, 5.179, 4.878], [3.225, 10.376, 4.878], [6.45, 5.179, 4.878], [6.45, 10.376, 4.878], [9.676, 5.179, 4.878], [9.676, 10.376, 4.878], [0.003, 1.941, 4.765], [0.003, 7.137, 4.765], [3.228, 1.941, 4.765], [3.228, 7.137, 4.765], [6.454, 1.941, 4.765], [6.454, 7.137, 4.765], [9.68, 1.941, 4.765], [9.68, 7.137, 4.765], [1.616, 2.556, 5.675], [1.616, 7.752, 5.675], [4.841, 2.556, 5.675], [4.841, 7.752, 5.675], [8.067, 2.556, 5.675], [8.067, 7.752, 5.675], [11.293, 2.556, 5.675], [11.293, 7.752, 5.675], [1.612, 4.53, 5.758], [1.612, 9.726, 5.758], [4.838, 4.53, 5.758], [4.838, 9.726, 5.758], [8.064, 4.53, 5.758], [8.064, 9.726, 5.758], [11.289, 4.53, 5.758], [11.289, 9.726, 5.758], [1.612, 5.161, 7.647], [1.612, 10.357, 7.647], [4.838, 5.161, 7.646], [4.838, 10.357, 7.647], [8.063, 5.161, 7.647], [8.063, 10.358, 7.647], [11.289, 5.161, 7.647], [11.289, 10.357, 7.647], [1.612, 1.941, 7.566], [1.612, 7.137, 7.566], [4.837, 1.94, 7.566], [4.838, 7.137, 7.566], [8.063, 1.941, 7.566], [8.063, 7.136, 7.566], [11.289, 1.941, 7.565], [11.289, 7.137, 7.566], [-0.001, 2.588, 8.458], [-0.001, 7.785, 8.458], [3.225, 2.588, 8.458], [3.225, 7.785, 8.458], [6.45, 2.588, 8.457], [6.451, 7.784, 8.458], [9.677, 2.589, 8.457], [9.676, 7.784, 8.458], [-0.001, 4.548, 8.571], [-0.001, 9.744, 8.571], [3.225, 4.547, 8.571], [3.225, 9.744, 8.571], [6.45, 4.548, 8.571], [6.451, 9.744, 8.571], [9.676, 4.548, 8.571], [9.676, 9.743, 8.571], [12.902, 5.169, 10.527], [-0.001, 10.365, 10.527], [3.225, 5.169, 10.527], [3.225, 10.365, 10.527], [6.452, 5.169, 10.527], [6.45, 10.365, 10.527], [9.676, 5.169, 10.527], [9.677, 10.365, 10.527], [-0.002, 1.943, 10.379], [12.902, 7.139, 10.379], [3.225, 1.943, 10.379], [3.224, 7.139, 10.379], [6.449, 1.943, 10.378], [6.451, 7.139, 10.379], [9.677, 1.943, 10.378], [9.675, 7.139, 10.379], [1.611, 2.751, 11.026], [1.612, 7.949, 11.026], [4.837, 2.754, 11.026], [4.838, 7.946, 11.026], [8.063, 2.749, 11.026], [8.063, 7.95, 11.025], [11.289, 2.753, 11.025], [11.289, 7.947, 11.026], [1.612, 4.568, 11.366], [1.612, 9.766, 11.366], [4.838, 4.57, 11.367], [4.838, 9.763, 11.366], [8.064, 4.566, 11.364], [8.063, 9.767, 11.367], [11.289, 4.57, 11.367], [11.29, 9.764, 11.366]], "held_atoms": [0, 1, 2, 3, 4, 5, 6, 7, 8, 9, 10, 11, 12, 13, 14, 15, 16, 17, 18, 19, 20, 21, 22, 23, 24, 25, 26, 27, 28, 29, 30, 31, 32, 33, 34, 35, 36, 37, 38, 39, 40, 41, 42, 43, 44, 45, 46, 47, 48, 49, 50, 51, 52, 53, 54, 55, 56, 57, 58, 59, 60, 61, 62, 63], "kicked_atoms": [112], "direction_of_the_kick": [-0.309, -0.288, 0.906], "moves_of_over_0.2_Å_by_the_end_of_the_trial_at_9.671_eV": {"O 88": [0.02, -0.16, 0.13], "Zn 96": [-0.11, -0.2, 0.19], "Zn 97": [0.04, -0.02, 0.34], "Zn 98": [0.03, -0.22, 0.08], "O 104": [-0.03, -0.01, 0.24], "O 106": [0.34, -0.21, -0.19], "Zn 112": [-2.39, -1.2, 4.22], "Zn 113": [-0.02, -0.24, 0.06], "Zn 118": [-0.13, -0.05, 0.35], "O 120": [-0.02, 0.62, -0.09], "O 121": [0.02, -0.23, -0.02]}}, "run_times": ["r²SCAN relaxation in VASP (128 atoms): 936 s on 32 vCPUs (AMD EPYC).", "single point in VASP (r²SCAN), 6 runs (127 to 128 atoms): 194 to 1,910 s each on 32 vCPUs (AMD EPYC, Intel Xeon).", "single points of a free atom or molecule in VASP, in several spin states (r²SCAN) (1 atoms): 25 s on 16 vCPUs (AMD EPYC).", "a leg of a r²SCAN trajectory in VASP, 13 runs (128 atoms): 1,359 to 5,814 s each on 32 vCPUs (AMD EPYC, Intel Xeon).", "single points in VASP (r²SCAN, r²SCAN+rVV10, PBEsol, RPBE), 2 runs (127 to 128 atoms): 710 to 1,244 s each on 32 vCPUs (AMD EPYC).", "single points of a free atom or molecule in VASP, in several spin states (r²SCAN, r²SCAN+rVV10, PBEsol, RPBE) (1 atoms): 69 s on 16 vCPUs (AMD EPYC).", "r²SCAN single point in VASP, with Bader's charges by critic2 (128 atoms): 149 s on 32 vCPUs (AMD EPYC).", "single points in VASP (r²SCAN, HSE06), 2 runs (127 to 128 atoms): 1,143 to 3,979 s each on 32 vCPUs (AMD EPYC).", "single points of a free atom or molecule in VASP, in several spin states (r²SCAN, HSE06) (1 atoms): 53 s on 16 vCPUs (AMD EPYC)."]}